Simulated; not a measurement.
{"formula": "Ge2VI6", "space_group": "C2/m", "property": "orbital make-up of the electronic states", "method": {"name": "r²SCAN+U+rVV10 (U = 1 eV on V), with Löwdin's projections of the states", "program": "our DFT code", "known_error": "In our tests on eleven compounds of Cr to Ni, VASP's U, which acts on other orbitals than our DFT code's, gave the d states 1 to 9 points more of the valence edge, in one made the lowest empty state another band's, and moved the d states' centre up by up to 0.4 eV and the anion's p down by up to 0.6 in the five where those were compared, while another choice of orbitals often changes a share by 10 to 60% of itself."}, "notes": ["Our DFT code projects the states on free atoms' orbitals, made orthogonal by Löwdin's method, and our own script averages over energy, so counts and shares are approximate.", "A shell's centre is the mean energy of the middle 80% of its filled states, over all its element's atoms, and its marks are the means around their 10% and 90% points. Its count includes its share of the bonds, so a formally empty shell has one too.", "Energies are from the valence-band top, and states are counted down to −17 eV. A shell may have gaps between its marks, so its centre is a mean and needn't be a level. Weight in a distant band can pull a mark far out, and the centre too.", "The U lowers the filled states of the shell that it acts on and raises the empty ones, so these figures depend on its size.", "The shares of the highest filled and the lowest empty state are means over any states that are degenerate with them. Those within 0.3 eV can differ, since a flatter band nearby can outweigh that state.", "The rest of the states lies in shells that aren't named, such as most elements' outer s, or in no orbital, as between the atoms. Most metals' empty p shells aren't projected on, so their neighbours' counts and shares take in part of that weight.", "These states are calculated without spin–orbit coupling, which would split I 5p.", "The remaining notes are on the crystal's structure and ground state.", "In our tests on five chlorides and bromides, the gap in r²SCAN with a U was up to 1.5 eV too narrow.", "r²SCAN+U+rVV10 can choose the wrong magnetic order, or give one to a crystal that really has none."], "caution": "The crystal's structure or ground state is in some doubt; see the notes after the results.", "structure": {"cell": {"a": 18.279, "b": 4.175, "c": 8.442, "beta": 103.68}, "sites": [["Ge", "4i", 0.333, 0, 0.6659], ["V", "2a", 0, 0, 0], ["I", "4i", 0.1618, 0, 0.0778], ["I", "4i", 0.1638, 0, 0.5859], ["I", "4i", 0.5006, 0, 0.7649]], "relaxed_in": "r²SCAN+U+rVV10 (U = 1 eV on V)", "starting_structure": "a calculated one from the Alexandria database"}, "values": {"filled_shells": {"Ge 4s": {"electrons_per_atom": 2.0, "centre_eV": -7.0, "lower_mark_eV": -10.0, "upper_mark_eV": -0.9}, "Ge 4p": {"electrons_per_atom": 1.9, "centre_eV": null, "lower_mark_eV": null, "upper_mark_eV": -2.3}, "V 3d": {"electrons_per_atom": 3.7, "centre_eV": -1.26, "lower_mark_eV": -3.2, "upper_mark_eV": -0.4}, "I 5p": {"electrons_per_atom": 5.2, "centre_eV": -2.71, "lower_mark_eV": -4.5, "upper_mark_eV": -1.3}}, "shares_within_0.3_eV_of_the_valence_band_top_percent": {"I 5p": 50, "V 3d": 36, "Ge 4s": 12, "Ge 4p": 1, "the rest": 1}, "shares_within_0.3_eV_of_the_conduction_band_bottom_percent": {"Ge 4p": 50, "V 3d": 23, "I 5p": 17, "the rest": 10}, "shares_of_the_highest_filled_state_percent": {"I 5p": 47, "V 3d": 40, "Ge 4s": 12, "Ge 4p": 1, "the rest": 1}, "shares_of_the_lowest_empty_state_percent": {"Ge 4p": 74, "I 5p": 12, "V 3d": 2, "the rest": 12}, "other_spins_edge_below_the_valence_band_top_eV": 0.44, "other_spins_edge_above_the_conduction_band_bottom_eV": 0.02, "top_and_bottom_have_opposite_spins": false}, "ground_state": {"method": "r²SCAN+U+rVV10", "program": "our DFT code", "energy_above_hull_meV_per_atom": 5, "magnetic_order": "ferromagnetic", "kind_of_order_is_decided_in_this_method": false}, "notes_on_the_results": {"notes": ["Part of Ge 4p lies far down, among the s bands, which pull its lower mark down to −11.9 eV, and can pull its centre too, which comes out at −4.35 eV, so neither is given as a value.", "The remaining notes are on the crystal's structure and ground state.", "The magnetic order is undecided, since the lowest states are too close to rank with confidence.", "The gap depends on the order: in r²SCAN+U+rVV10 and on the same k-points, another state, with opposed spins and no net moment, has a gap that is 0.18 eV wider."]}, "run_times": {"this_property": ["Our DFT code, r²SCAN+U+rVV10 single point with density of states (9 atoms, 108 k-points, 1,372-point k-mesh for the density of states, spin-polarised): 72 s on 16 vCPUs (AMD EPYC)."]}}